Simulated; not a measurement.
{"reaction": "SiH3(OH) → SiH3 + OH", "what": "Loss of OH from hydroxysilane as a radical, in the gas", "ligands": {"OH": "hydroxo"}, "about": "Each species is calculated as one uncharged molecule in vacuum, in its lowest form found, whatever its form in a real solid, liquid or vapour. Molecules are chosen to fill series, and some have never been made.", "series": ["Loss of OH from MH3(OH) as a radical, in the gas", "Loss of X from SiH3X as a radical, in the gas", "Loss of OH from Si(OH)Z3 as a radical, in the gas"], "method": {"program": "The DFT code, in Gaussian basis sets, with all electrons and scalar relativity (X2C).", "structures": "Shapes, conformers and spins were searched with the learned potential OrbMol-v2. The lowest few of each spin were then relaxed in PBE0-D3(BJ), which also gave the harmonic vibrations. That used x2c-TZVPPall on C and H, and the energies' basis on other atoms.", "energies": "Single points on those structures, each with a search for lower electronic states, in x2c-TZVPPall (quadruple zeta from K on) with added diffuse functions, and with no counterpoise correction. Open shells are unrestricted, and so is a singlet where that lowers it. Each species has the spin that is lowest in ωB97M-V, which is the main method. ωB97M(2) is a double hybrid.", "CCSD(T)": "On restricted Hartree–Fock orbitals, in x2c-TZVPPall, plus MP2's change on going to x2c-QZVPPall with added diffuse functions. Hf to Hg instead have cc-pwCVTZ-PP and cc-pwCVQZ-PP, with core potentials. The valence is correlated, with any shells just under it, and the rest is frozen. It isn't extrapolated to a complete basis.", "thermal_terms": "An ideal gas at 1 bar, of rigid rotors with PBE0-D3(BJ)'s unscaled harmonic vibrations. The entropy of modes under about 100 cm⁻¹ is damped by Grimme's formula. Only one conformer counts, so entropies and free energies of floppy molecules are rough. All the methods share these terms, and the spin–orbit shift.", "charges_and_bond_orders": "Intrinsic charges and spin populations come from the DFT code's own form of intrinsic atomic orbitals, and bond orders are Wiberg–Mayer indices in similar orbitals.", "spin_orbit_coupling": "Only degenerate radicals' first-order lowering is counted, from their PBE0 orbitals, or for a free atom from the DFT code's built-in PBE atom."}, "check_against_measurements": "This reaction counts as unchecked, as the check had too few cases like it. On 36 measured main-group bond enthalpies (nearly all to H, halogens or alkyls, and none of them to Ga or In), ωB97M-V is off by a mean of 10 kJ/mol (3.1%), and passes the marks that were set beforehand.", "check_of_the_search": "Of 139 random reactions that were searched again, with 2.5 times the effort and other random starts, 0 of 263 species and 2 of 32 saddles came out over 4 kJ/mol lower. The largest fall in a barrier was 41 kJ/mol (13%). The reaction enthalpies moved by a mean of 0.1 kJ/mol (0.04%). That leaves out 1 whose repeat hadn't ended.", "products_less_reactants": {"enthalpy_at_298_K_kJ_per_mol": {"ωB97M-V": 514.6, "PBE0-D3(BJ)": 490.3, "r²SCAN-D4": 488.3, "ωB97M(2)": 515.6, "CCSD(T)": 511.7}, "agreement": "The 5 values agree on its sign. They span 27 kJ/mol, or 5% of ωB97M-V's.", "its_parts_kJ_per_mol": {"ωB97M-V electronic energy": 531.2, "spin–orbit shift": -0.8, "PBE0-D3(BJ) zero-point energy": -22.9, "heating to 298 K": 7.0}, "PBE0-D3(BJ)_entropy_at_298_K_J_per_mol_K": 143, "ωB97M-V_Gibbs_energy_at_1_bar_kJ_per_mol": {"298 K": 472, "500 K": 443, "700 K": 413}, "D3(BJ)_dispersion's_part_of_PBE0's_value_kJ_per_mol": 2.4}, "the_broken_bond_in_PBE0-D3(BJ)": {"ligand": "OH", "distances_Å": {"Si–O": 1.649}, "bond_order": 0.8, "relaxed_force_constant_N_per_m": 463, "ligand's_intrinsic_charge_e": -0.46, "ligand's_Bader_charge_e": -0.82, "electronic_energy_to_part_the_unrelaxed_fragments_kJ_per_mol": 507, "their_relaxation_afterwards_kJ_per_mol": {"the rest": -1, "the ligand": -1}}, "ceilings_on_the_rate": {"method": "A rough ceiling, as no path was searched: the equilibrium constant, times the rate at which the two products would rejoin if every collision of hard spheres 5 Å across did so, and at most kT/h. A barrier to rejoining, a change of spin or the need to line up makes the real rate lower, perhaps by powers of ten. It's the forward rate alone, in the high-pressure limit, so a small molecule at a reactor's pressure can be far slower, and a surface far faster. The rates aren't checked against measurements, and an error of 10 kJ/mol changes one 8-fold at 300 °C. The methods share their entropies, whose error can be tenfold too, and isn't in the spread.", "200 °C": {"log10_of_the_rate_per_s": {"ωB97M-V": -39.2, "PBE0-D3(BJ)": -36.6, "r²SCAN-D4": -36.3, "ωB97M(2)": -39.4, "CCSD(T)": -38.9}, "spread_across_methods_in_powers_of_ten": 3.0, "in_ωB97M-V": {"set_by": "the products' parting", "ΔH_kJ_per_mol": 516, "log10_of_the_prefactor_of_exp(−ΔH/RT)_per_s": 17.7}}, "300 °C": {"log10_of_the_rate_per_s": {"ωB97M-V": -29.3, "PBE0-D3(BJ)": -27.1, "r²SCAN-D4": -27.0, "ωB97M(2)": -29.4, "CCSD(T)": -29.1}, "spread_across_methods_in_powers_of_ten": 2.5, "in_ωB97M-V": {"set_by": "the products' parting", "ΔH_kJ_per_mol": 516, "log10_of_the_prefactor_of_exp(−ΔH/RT)_per_s": 17.7}}, "400 °C": {"log10_of_the_rate_per_s": {"ωB97M-V": -22.4, "PBE0-D3(BJ)": -20.5, "r²SCAN-D4": -20.4, "ωB97M(2)": -22.5, "CCSD(T)": -22.2}, "spread_across_methods_in_powers_of_ten": 2.1, "in_ωB97M-V": {"set_by": "the products' parting", "ΔH_kJ_per_mol": 515, "log10_of_the_prefactor_of_exp(−ΔH/RT)_per_s": 17.6}}}, "species": [{"species": "SiH3(OH)", "name": "hydroxysilane", "formula": "H4OSi", "spin": "singlet", "starts_relaxed": {"by the learned potential": 24, "by DFT, until clearly higher": 3}, "in_PBE0-D3(BJ)": {"bonds_to_the_centre": [{"ligand": "H", "count": 3, "distances_Å": {"Si–H": 1.479}, "bond_order": 0.94, "relaxed_force_constant_N_per_m": 291, "ligand's_intrinsic_charge_e": -0.13}, {"ligand": "OH", "count": 1, "distances_Å": {"Si–O": 1.649}, "bond_order": 0.8, "relaxed_force_constant_N_per_m": 463, "ligand's_intrinsic_charge_e": -0.46}], "angles_degrees": {"H–Si–H": [108, 110], "H–Si–O": [106, 112]}, "centre's_charge_e": {"intrinsic": 0.92, "Bader": 2.87}, "dipole_moment_D": 1.28, "highest_filled_level_eV": -8.76, "orbital_gap_eV": 8.26, "zero_point_energy_kJ_per_mol": 100.8, "entropy_at_298_K_J_per_mol_K": 258, "strongest_harmonic_infrared_bands_[cm⁻¹,km/mol]": [[196, 96], [846, 185], [986, 173], [2205, 253], [2254, 96]], "atoms_Å": "Si 0.000 0.000 0.000; H -0.034 -1.278 -0.745; H -1.348 0.300 0.552; H 0.952 -0.102 1.139; O 0.478 1.142 -1.089; H 0.560 2.045 -0.787"}}, {"species": "SiH3", "name": "silyl radical", "formula": "H3Si", "spin": "doublet", "⟨S²⟩_in_ωB97M-V": 0.751, "starts_relaxed": {"by the learned potential": 16, "by DFT, until clearly higher": 3}, "in_PBE0-D3(BJ)": {"bonds_to_the_centre": [{"ligand": "H", "count": 3, "distances_Å": {"Si–H": 1.485}, "bond_order": 0.98, "relaxed_force_constant_N_per_m": 282, "ligand's_intrinsic_charge_e": -0.1}], "angles_degrees": {"H–Si–H": [111]}, "centre's_charge_e": {"intrinsic": 0.3, "Bader": 2.0}, "centre's_intrinsic_spin_population": 1.01, "dipole_moment_D": 0.01, "highest_filled_level_eV": -6.4, "orbital_gap_eV": 3.84, "zero_point_energy_kJ_per_mol": 55.4, "entropy_at_298_K_J_per_mol_K": 217, "strongest_harmonic_infrared_bands_[cm⁻¹,km/mol]": [[746, 54], [925, 114], [2195, 7], [2235, 209]], "atoms_Å": "Si 0.000 0.000 0.000; H 1.078 -0.775 -0.666; H 0.330 1.447 0.047; H -0.283 -0.531 1.358"}}, {"species": "OH", "name": "hydroxyl radical", "formula": "HO", "smiles": "[OH]", "spin": "doublet", "⟨S²⟩_in_ωB97M-V": 0.753}], "run_times": ["search over shapes, conformers and spins, with the learned potential OrbMol-v2, 3 runs (2 to 6 atoms): 11 to 14 s each on 4 vCPUs (AMD EPYC, Intel Xeon).", "PBE0-D3(BJ) relaxations and vibrations, in the DFT code, 3 runs (2 to 6 atoms): 5 to 18 s each on 4 vCPUs (AMD EPYC).", "single points in four functionals, with PBE0's charges and bond orders, in the DFT code, 3 runs (2 to 6 atoms): 8 to 20 s each on 4 vCPUs (AMD EPYC).", "CCSD(T) in a triple-zeta basis, and MP2 in a quadruple-zeta one, in the DFT code, 3 runs (2 to 6 atoms): 3 to 5 s each on 4 vCPUs (AMD EPYC).", "PBE0-D3(BJ) single points of the two unrelaxed fragments, in the DFT code (4 atoms): 5 s on 4 vCPUs (AMD EPYC)."]}